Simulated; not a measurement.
{"formula": "C6H16Ag2Br4N2", "space_group": "P2_1/c", "property": "relaxed structure and formation energy", "method": {"name": "r²SCAN+rVV10", "program": "dft", "known_error": "On molecular and organic crystals with hydrogen in our tests, none with a Hubbard U, it put 14 formation energies 0.1 eV per atom below their measured enthalpies, and made volumes 5% too small, on average. Its competing phases and elements may have used any of our builds. Put on one zero, their energies agreed within 0.13 meV per atom in nine of ten, but about one magnetic run in fifty ended in another state."}, "notes": ["The hull is built from a list of measured and predicted phases of these elements, in the same method. Most of those were relaxed by a learned potential and then loosely by DFT, which in a few left the potential's cell as it was.", "In our tests the cohesive energies of 22 transition metals missed by 0.4 eV per atom on average, and a compound carries its elements' errors in proportion.", "The formation energy leaves out zero-point energy, which matters with so much hydrogen, and in our tests those of compounds rich in N–H bonds lay 0.06 to 0.19 eV per atom below their measured enthalpies.", "An organic compound can lie far above the hull and still keep, since its bonds change only over high barriers.", "The groups are judged by their atoms' distances, and leave out bonds to metals.", "A label such as C1 counts that element's sites, in the structure's order.", "The formation energy is relative to fcc Ag, graphite, N₂ molecules, H₂ molecules and solid Br₂.", "Our list of phases has no other structure of this formula, so none was compared.", "r²SCAN+rVV10 puts Cu's and Ag's filled d levels too high, so such a compound's gap is typically 0.6 to 1.1 eV too narrow, and can close."], "structure": {"cell": {"a": 7.755, "b": 7.99, "c": 12.846, "beta": 118.58}, "sites": [["Ag", "4e", 0.0133, 0.0318, 0.3928], ["C", "4e", 0.2554, 0.063, 0.108], ["C", "4e", 0.4145, 0.0044, 0.0804], ["C", "4e", 0.4692, 0.6498, 0.4297], ["N", "4e", 0.3227, 0.5912, 0.4656], ["H", "4e", 0.1511, 0.1445, 0.0377], ["H", "4e", 0.1779, 0.5435, 0.6196], ["H", "4e", 0.2166, 0.5174, 0.3993], ["H", "4e", 0.2559, 0.6962, 0.4773], ["H", "4e", 0.3203, 0.1337, 0.1905], ["H", "4e", 0.3894, 0.7124, 0.3442], ["H", "4e", 0.4362, 0.2409, 0.0042], ["H", "4e", 0.487, 0.0843, 0.8525], ["Br", "4e", 0.0531, 0.2067, 0.7747], ["Br", "4e", 0.3266, 0.5574, 0.0964]], "relaxed_in": "r²SCAN+rVV10", "before_relaxation": {"source": "a measured one from the Crystallography Open Database", "space_group": "P2_1/c", "cell": {"a": 7.915, "b": 8.091, "c": 12.984, "beta": 118.58}, "sites": [["Ag", "4e", 0.0128, 0.0323, 0.3859], ["C", "4e", 0.2653, 0.0568, 0.1114], ["C", "4e", 0.4192, 0.001, 0.0813], ["C", "4e", 0.468, 0.6452, 0.4282], ["N", "4e", 0.3265, 0.5905, 0.4663], ["H", "4e", 0.1752, 0.127, 0.0501], ["H", "4e", 0.1993, 0.538, 0.6191], ["H", "4e", 0.2396, 0.5252, 0.4114], ["H", "4e", 0.2652, 0.6786, 0.4731], ["H", "4e", 0.324, 0.1169, 0.184], ["H", "4e", 0.4003, 0.6999, 0.3527], ["H", "4e", 0.4439, 0.2244, 0.0157], ["H", "4e", 0.4922, 0.0739, 0.8571], ["Br", "4e", 0.056, 0.2055, 0.7765], ["Br", "4e", 0.3082, 0.5589, 0.0897]]}}, "values": {"formation_energy_eV_per_atom": -0.308, "energy_above_hull_meV_per_atom": 76, "cohesive_energy_eV_per_atom": 3.82, "band_gap_eV": 3.15, "gap_is_direct": true, "least_direct_gap_eV": 3.15, "density_g_per_cm3": 3.1, "volume_Å3_per_atom": 11.65, "magnetic_order": "none", "covalent_groups_of_non_metals_per_formula_unit": {"C6H16N2": 1}, "dimensions_of_bonding": 2, "is_polar": false, "nearest_neighbours_Å": {"N–H": 1.03, "C–H": 1.09, "H–Br": 2.33, "Ag–Br": 2.68}, "neighbours": {"Ag": "4 Br at 2.68 to 2.73 Å and 1 Ag at 2.90 Å [AgBr₄ tetrahedron, angles 97 to 118°]", "C1": "3 H at 1.09 Å and 1 C at 1.51 Å", "C2": "1 H at 1.09 Å, 1 N at 1.50 Å and 2 C at 1.51 Å", "C3": "2 H at 1.09 Å (109° apart), 1 N at 1.49 Å and 1 C at 1.51 Å (N–C–C 111°)", "N": "2 H at 1.03 and 1.04 Å (109° apart) and 2 C at 1.49 and 1.50 Å (C–N–C 113°)", "H1, H2, H5, H6, H7 and H8": "1 C at 1.09 Å", "H3 and H4": "1 N at 1.03 to 1.04 Å, facing 1 Br at 2.33 to 2.39 Å (N–H···Br 142 to 163°)", "Br1 and Br2": "1 H at 2.33 to 2.39 Å (bonded to another atom) and 2 Ag at 2.68 to 2.73 Å (Ag–Br–Ag 65 to 163°)"}, "lowest_mixture_of_other_formulas": [{"formula": "NH4Br", "space_group": "P-43m", "share_of_atoms": 0.4, "formation_energy_eV_per_atom": -0.6, "structure_is_from": "the Materials Project"}, {"formula": "CH4", "space_group": "I-43m", "share_of_atoms": 0.333, "formation_energy_eV_per_atom": -0.258, "structure_is_from": "the Materials Project"}, {"formula": "AgBr", "space_group": "Fm-3m", "share_of_atoms": 0.133, "formation_energy_eV_per_atom": -0.436, "structure_is_from": "the Materials Project"}, {"formula": "C", "share_of_atoms": 0.133}], "energy_above_that_mixture_meV_per_atom": 76}, "measured": ["Measured at 293 K: a = 7.915 Å, b = 8.091 Å, c = 12.984 Å and β = 118.58° (Gautier et al., Dalton Transactions, 2022; COD 7710161). The relaxed volume is 4.3% smaller. In the measured cell, the relaxed fractional coordinates put every atom but H within 0.13 Å of its measured place, and every H within 0.23 Å. A measured place of H is often rough, above all where it was found with X-rays, which hardly see H and put it too near the atom that it is bonded to. One Ag atom's nearest Ag in the measured crystal lies at 3.11 Å, and in the relaxed one those two lie 2.90 Å apart. Either the calculation or the measurement may be at fault, since published coordinates are often much less sure than the cell.", "Measured: volume 12.17 Å³/atom (293 K, diffraction)."], "notes_on_the_results": {"notes": ["DFT reaches this structure both by itself and after a learned potential has taken the relaxation's first steps. No distortion of lower symmetry was looked for, except any that an order of spins or orbitals brings, so the crystal may be unstable against one.", "Through its 4 Br, Ag shares an edge with 1 Ag, and corners with 2 Ag (Ag–Br–Ag 163°). That count leaves out C and N.", "The strongest bonds, judged by their lengths, form layers and separate C₆H₁₆N₂ groups, and the shortest contact between those is H–Br at 2.33 Å. Between atoms other than H it is N–Br at 3.27 Å.", "The relaxed crystal is itself among the listed phases, and the Materials Project or the COD lists a sample in its space group.", "No moments survive from a start with parallel spins.", "The band gap is direct, at Γ. The valence bands are as high at a point near k = (0.24, 0, 0.03), to within 0.01 eV. Here k is in the reciprocal axes of the conventional cell."]}, "run_times": {"relaxation_and_ground_state": ["The learned potential PET-MAD, first guess at the structure, which DFT may not use (60 atoms): 33 s on 4 vCPUs (AMD EPYC).", "r²SCAN+rVV10 single point, 2 runs (60 atoms, 12 k-points, spin-polarised): 12 to 14 s each on 16 vCPUs (AMD EPYC).", "r²SCAN+rVV10 relaxation, 3 runs (60 atoms): from 21 s (12 k-points, 9 steps) to 29 s (12 k-points, 10 steps) on 16 vCPUs (AMD EPYC), summing to 73 s.", "r²SCAN+rVV10 single point with band energies, 2 runs (60 atoms, 18 k-points): 16 s (bands at 22 k-points) and 26 s (bands at 69 k-points) on 16 vCPUs (AMD EPYC).", "Together these used 40 vCPU-minutes."]}}